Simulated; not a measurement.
{"series": "Wet etching by water, with 3 further water molecules: MF₂(H₂O)–OM(OH)₂(H₂O)", "what_changes": "the element M", "about": "These values are gathered from the members' own records, and the series may have further members that aren't given here. A pair of members is compared in the methods that have both. The methods disagree on it if two put it in opposite orders, each by more than any stated margin, and it's otherwise too close to tell if one is within that margin. Signs are counted likewise. A percentage is null where the mean size is within the margin. Agreement between methods doesn't show that they're right.", "quantities": [{"quantity": "the free-energy barrier at 25 °C, in kJ/mol, as the largest rise from the separate reactants, their complex or an intermediate", "methods_and_checks": ["Each cluster is a free molecule, whose name gives the bond that breaks after a dash, or as atoms 1 and 2 of its SMILES, and one step's rate isn't a film's etch rate. The functionals' values are def2-TZVPD single points by PySCF 2.15.1, in SMD water unless another continuum is named, on B3LYP-D4's structures, which a learned potential proposed, and with B3LYP-D4's vibrations. Any CCSD(T) is Psi4 1.11's DLPNO, with MP2's correction to the basis limit and ωB97M-V's solvation. The separate reactants are the cluster alone, and the etchant with its waters, each at 1 mol/L but for water, which is pure. Every method's barrier is along the path whose top is the lowest found by ωB97M-V, though it may start from a minimum beside that path, and every method's highest free energy is on that same path, which needn't be the lowest by the other methods. These calculations missed their check against measurements. ωB97M-V's barriers are 13 kJ/mol (17%) off on average for molecules in water, and order 49 of 53 clearly different pairs rightly, but its differences are about as far off as the measured ones are large. Against films' etch rates it's 27 kJ/mol (30%) off for Si, Ge and their compounds, and 44 (54%) too low for metals' oxides. It orders only 24 of 35 clear pairs of films rightly, and wrongly makes nitride faster than silica in dilute HF, and Ge slower than Si in H₂O₂.", "A metal starts with at most four neighbours here, fewer than it has in many solids, and so may react far more easily than its film. Its levels include its uptake of water, which is taken to be fast, so they aren't like for like with a nonmetal's. It can take up only the case's own few waters, which it shares with any second metal, so it may still have too few."], "members": [{"member": "AlF₂(H₂O)–OAl(OH)₂(H₂O)", "note": "Hydrolysis. The cluster's form has OH(Al) and OH(Al)(Al) in place of the named form's O(Al)(Al) and OH₂(Al), since none was found that is clearly lower by ωB97M-V.", "ωB97M-V": 49.9, "PBE0-D3(BJ)": 47.3, "r²SCAN-D4": 46.2, "LC-ωPBE-D3(BJ)": 51.2, "ωB97M-V in C-PCM": 57.0}, {"member": "GaF₂(H₂O)–OGa(OH)₂(H₂O)", "note": "Hydrolysis. The cluster's form has OH(Ga) and OH(Ga)(Ga) in place of the named form's O(Ga)(Ga) and OH₂(Ga), since none was found that is clearly lower by ωB97M-V.", "ωB97M-V": 41.5, "PBE0-D3(BJ)": 32.2, "r²SCAN-D4": 35.4, "LC-ωPBE-D3(BJ)": 36.8, "ωB97M-V in C-PCM": 41.4}, {"member": "InF₂(H₂O)–OIn(OH)₂(H₂O)", "note": "Hydrolysis. The cluster's form has OH(In) and OH(In)(In) in place of the named form's O(In)(In) and OH₂(In), since none was found that is clearly lower by ωB97M-V.", "ωB97M-V": 45.2, "PBE0-D3(BJ)": 37.3, "r²SCAN-D4": 40.8, "LC-ωPBE-D3(BJ)": 41.8, "ωB97M-V in C-PCM": 47.3}, {"member": "ScF₂(H₂O)–OSc(OH)₂(H₂O)", "note": "Hydrolysis. The cluster's form has OH(Sc) and OH(Sc)(Sc) in place of the named form's O(Sc)(Sc) and OH₂(Sc), since none was found that is clearly lower by ωB97M-V.", "ωB97M-V": 50.6, "PBE0-D3(BJ)": 40.1, "r²SCAN-D4": 42.2, "LC-ωPBE-D3(BJ)": 45.8, "ωB97M-V in C-PCM": 51.0}], "agreement": {"margin": 4.0, "all methods": {"on_each_member's_sign": {"agree": 4, "disagree": 0}, "on_each_pair's_order": {"agree": 3, "disagree": 0, "too_close_to_tell": 3}}, "PBE0-D3(BJ) against ωB97M-V": {"on_each_member's_sign": {"agree": 4, "disagree": 0}, "on_each_pair's_order": {"agree": 3, "disagree": 0, "too_close_to_tell": 3}, "mean_difference": -7.58, "mean_absolute_difference_as_percent_of_the_mean_size": 16.2, "mean_absolute_difference_in_changes_between_members_as_percent_of_their_mean_size": 78.4}, "r²SCAN-D4 against ωB97M-V": {"on_each_member's_sign": {"agree": 4, "disagree": 0}, "on_each_pair's_order": {"agree": 3, "disagree": 0, "too_close_to_tell": 3}, "mean_difference": -5.65, "mean_absolute_difference_as_percent_of_the_mean_size": 12.1, "mean_absolute_difference_in_changes_between_members_as_percent_of_their_mean_size": 49.4}, "LC-ωPBE-D3(BJ) against ωB97M-V": {"on_each_member's_sign": {"agree": 4, "disagree": 0}, "on_each_pair's_order": {"agree": 3, "disagree": 0, "too_close_to_tell": 3}, "mean_difference": -2.9, "mean_absolute_difference_as_percent_of_the_mean_size": 7.6, "mean_absolute_difference_in_changes_between_members_as_percent_of_their_mean_size": 61.3}, "ωB97M-V in C-PCM against ωB97M-V": {"on_each_member's_sign": {"agree": 4, "disagree": 0}, "on_each_pair's_order": {"agree": 3, "disagree": 0, "too_close_to_tell": 3}, "mean_difference": 2.37, "mean_absolute_difference_as_percent_of_the_mean_size": 5.2, "mean_absolute_difference_in_changes_between_members_as_percent_of_their_mean_size": 72.8}}}, {"quantity": "the path's highest free energy above the separate reactants at 25 °C, in kJ/mol", "methods_and_checks": ["Each cluster is a free molecule, whose name gives the bond that breaks after a dash, or as atoms 1 and 2 of its SMILES, and one step's rate isn't a film's etch rate. The functionals' values are def2-TZVPD single points by PySCF 2.15.1, in SMD water unless another continuum is named, on B3LYP-D4's structures, which a learned potential proposed, and with B3LYP-D4's vibrations. Any CCSD(T) is Psi4 1.11's DLPNO, with MP2's correction to the basis limit and ωB97M-V's solvation. The separate reactants are the cluster alone, and the etchant with its waters, each at 1 mol/L but for water, which is pure. Every method's barrier is along the path whose top is the lowest found by ωB97M-V, though it may start from a minimum beside that path, and every method's highest free energy is on that same path, which needn't be the lowest by the other methods. These calculations missed their check against measurements. ωB97M-V's barriers are 13 kJ/mol (17%) off on average for molecules in water, and order 49 of 53 clearly different pairs rightly, but its differences are about as far off as the measured ones are large. Against films' etch rates it's 27 kJ/mol (30%) off for Si, Ge and their compounds, and 44 (54%) too low for metals' oxides. It orders only 24 of 35 clear pairs of films rightly, and wrongly makes nitride faster than silica in dilute HF, and Ge slower than Si in H₂O₂.", "A metal starts with at most four neighbours here, fewer than it has in many solids, and so may react far more easily than its film. Its levels include its uptake of water, which is taken to be fast, so they aren't like for like with a nonmetal's. It can take up only the case's own few waters, which it shares with any second metal, so it may still have too few."], "members": [{"member": "AlF₂(H₂O)–OAl(OH)₂(H₂O)", "ωB97M-V": 9.4, "PBE0-D3(BJ)": 12.8, "r²SCAN-D4": -1.3, "LC-ωPBE-D3(BJ)": 13.0, "ωB97M-V in C-PCM": -0.1}, {"member": "GaF₂(H₂O)–OGa(OH)₂(H₂O)", "ωB97M-V": 11.9, "PBE0-D3(BJ)": 14.3, "r²SCAN-D4": -3.8, "LC-ωPBE-D3(BJ)": 17.5, "ωB97M-V in C-PCM": 2.6}, {"member": "InF₂(H₂O)–OIn(OH)₂(H₂O)", "ωB97M-V": -30.1, "PBE0-D3(BJ)": -23.3, "r²SCAN-D4": -48.8, "LC-ωPBE-D3(BJ)": -23.9, "ωB97M-V in C-PCM": -52.5}, {"member": "ScF₂(H₂O)–OSc(OH)₂(H₂O)", "ωB97M-V": -45.7, "PBE0-D3(BJ)": -28.1, "r²SCAN-D4": -48.9, "LC-ωPBE-D3(BJ)": -36.9, "ωB97M-V in C-PCM": -74.7}], "agreement": {"margin": 4.0, "all methods": {"on_each_member's_sign": {"agree": 2, "disagree": 0, "too_close_to_tell": 2}, "on_each_pair's_order": {"agree": 4, "disagree": 0, "too_close_to_tell": 2}}, "PBE0-D3(BJ) against ωB97M-V": {"on_each_member's_sign": {"agree": 4, "disagree": 0}, "on_each_pair's_order": {"agree": 5, "disagree": 0, "too_close_to_tell": 1}, "mean_difference": 7.55, "mean_absolute_difference_as_percent_of_the_mean_size": 31.1, "mean_absolute_difference_in_changes_between_members_as_percent_of_their_mean_size": 23.1}, "r²SCAN-D4 against ωB97M-V": {"on_each_member's_sign": {"agree": 2, "disagree": 0, "too_close_to_tell": 2}, "on_each_pair's_order": {"agree": 4, "disagree": 0, "too_close_to_tell": 2}, "mean_difference": -12.1, "mean_absolute_difference_as_percent_of_the_mean_size": 49.7, "mean_absolute_difference_in_changes_between_members_as_percent_of_their_mean_size": 24.3}, "LC-ωPBE-D3(BJ) against ωB97M-V": {"on_each_member's_sign": {"agree": 4, "disagree": 0}, "on_each_pair's_order": {"agree": 5, "disagree": 0, "too_close_to_tell": 1}, "mean_difference": 6.05, "mean_absolute_difference_as_percent_of_the_mean_size": 24.9, "mean_absolute_difference_in_changes_between_members_as_percent_of_their_mean_size": 7.6}, "ωB97M-V in C-PCM against ωB97M-V": {"on_each_member's_sign": {"agree": 2, "disagree": 0, "too_close_to_tell": 2}, "on_each_pair's_order": {"agree": 5, "disagree": 0, "too_close_to_tell": 1}, "mean_difference": -17.6, "mean_absolute_difference_as_percent_of_the_mean_size": 72.3, "mean_absolute_difference_in_changes_between_members_as_percent_of_their_mean_size": 33.9}}}, {"quantity": "the free energy of the whole reaction with the neutral reagent, between separate molecules with no explicit water at 25 °C, in kJ/mol", "methods_and_checks": ["Each cluster is a free molecule, whose name gives the bond that breaks after a dash, or as atoms 1 and 2 of its SMILES, and one step's rate isn't a film's etch rate. The functionals' values are def2-TZVPD single points by PySCF 2.15.1, in SMD water unless another continuum is named, on B3LYP-D4's structures, which a learned potential proposed, and with B3LYP-D4's vibrations. Any CCSD(T) is Psi4 1.11's DLPNO, with MP2's correction to the basis limit and ωB97M-V's solvation. The separate reactants are the cluster alone, and the etchant with its waters, each at 1 mol/L but for water, which is pure.", "Against eight measured equilibria, ωB97M-V's net reactions are 28 kJ/mol (109%) too favourable for the four in which HF replaces a borate's OH, and 6 (47%) off on average for the rest."], "members": [{"member": "AlF₂(H₂O)–OAl(OH)₂(H₂O)", "note": "The form of [OH][Al]([OH])(<-[OH2])[O][Al](<-[OH2])([F])[F] that is used has OH(Al) and OH(Al)(Al) in place of the named form's O(Al)(Al) and OH₂(Al), since none was found that is clearly lower by ωB97M-V.", "ωB97M-V": 35.0, "PBE0-D3(BJ)": 41.6, "r²SCAN-D4": 40.7, "LC-ωPBE-D3(BJ)": 38.9, "CCSD(T)": 34.4, "ωB97M-V in C-PCM": 44.2}, {"member": "GaF₂(H₂O)–OGa(OH)₂(H₂O)", "note": "The form of [OH][Ga]([OH])(<-[OH2])[O][Ga](<-[OH2])([F])[F] that is used has OH(Ga) and OH(Ga)(Ga) in place of the named form's O(Ga)(Ga) and OH₂(Ga), since none was found that is clearly lower by ωB97M-V.", "ωB97M-V": 35.7, "PBE0-D3(BJ)": 41.1, "r²SCAN-D4": 40.5, "LC-ωPBE-D3(BJ)": 39.4, "CCSD(T)": 32.5, "ωB97M-V in C-PCM": 43.4}, {"member": "InF₂(H₂O)–OIn(OH)₂(H₂O)", "note": "The form of [OH][In]([OH])(<-[OH2])[O][In](<-[OH2])([F])[F] that is used has OH(In) and OH(In)(In) in place of the named form's O(In)(In) and OH₂(In), since none was found that is clearly lower by ωB97M-V.", "ωB97M-V": 40.4, "PBE0-D3(BJ)": 45.1, "r²SCAN-D4": 43.6, "LC-ωPBE-D3(BJ)": 44.7, "CCSD(T)": 40.7, "ωB97M-V in C-PCM": 45.8}, {"member": "ScF₂(H₂O)–OSc(OH)₂(H₂O)", "note": "The form of [OH][Sc]([OH])(<-[OH2])[O][Sc](<-[OH2])([F])[F] that is used has OH(Sc) and OH(Sc)(Sc) in place of the named form's O(Sc)(Sc) and OH₂(Sc), since none was found that is clearly lower by ωB97M-V.", "ωB97M-V": 32.9, "PBE0-D3(BJ)": 39.1, "r²SCAN-D4": 36.0, "LC-ωPBE-D3(BJ)": 36.9, "CCSD(T)": 36.7, "ωB97M-V in C-PCM": 37.4}], "agreement": {"margin": 4.0, "all methods": {"on_each_member's_sign": {"agree": 4, "disagree": 0}, "on_each_pair's_order": {"agree": 0, "disagree": 1, "too_close_to_tell": 5}}, "PBE0-D3(BJ) against ωB97M-V": {"on_each_member's_sign": {"agree": 4, "disagree": 0}, "on_each_pair's_order": {"agree": 1, "disagree": 0, "too_close_to_tell": 5}, "mean_difference": 5.73, "mean_absolute_difference_as_percent_of_the_mean_size": 15.9, "mean_absolute_difference_in_changes_between_members_as_percent_of_their_mean_size": null}, "r²SCAN-D4 against ωB97M-V": {"on_each_member's_sign": {"agree": 4, "disagree": 0}, "on_each_pair's_order": {"agree": 1, "disagree": 0, "too_close_to_tell": 5}, "mean_difference": 4.2, "mean_absolute_difference_as_percent_of_the_mean_size": 11.7, "mean_absolute_difference_in_changes_between_members_as_percent_of_their_mean_size": null}, "LC-ωPBE-D3(BJ) against ωB97M-V": {"on_each_member's_sign": {"agree": 4, "disagree": 0}, "on_each_pair's_order": {"agree": 3, "disagree": 0, "too_close_to_tell": 3}, "mean_difference": 3.97, "mean_absolute_difference_as_percent_of_the_mean_size": 11.0, "mean_absolute_difference_in_changes_between_members_as_percent_of_their_mean_size": null}, "CCSD(T) against ωB97M-V": {"on_each_member's_sign": {"agree": 4, "disagree": 0}, "on_each_pair's_order": {"agree": 2, "disagree": 0, "too_close_to_tell": 4}, "mean_difference": 0.075, "mean_absolute_difference_as_percent_of_the_mean_size": 5.5, "mean_absolute_difference_in_changes_between_members_as_percent_of_their_mean_size": null}, "ωB97M-V in C-PCM against ωB97M-V": {"on_each_member's_sign": {"agree": 4, "disagree": 0}, "on_each_pair's_order": {"agree": 1, "disagree": 0, "too_close_to_tell": 5}, "mean_difference": 6.7, "mean_absolute_difference_as_percent_of_the_mean_size": 18.6, "mean_absolute_difference_in_changes_between_members_as_percent_of_their_mean_size": null}}}]}